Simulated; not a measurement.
{"formula": "Y4RuAg", "space_group": "F-43m", "property": "relaxed structure and formation energy", "method": {"name": "r²SCAN", "program": "dft", "known_error": "On alloys and other crystals with few anions or none in our tests, it missed measured formation enthalpies by 0.05 eV per atom and volumes by 1.5% on average. Its competing phases and elements may have used any of our builds. Put on one zero, their energies agreed within 0.13 meV per atom in nine of ten, but about one magnetic run in fifty ended in another state."}, "notes": ["A learned potential took the relaxation's first steps, and DFT finished it. No distortion of lower symmetry was looked for, except any that an order of spins or orbitals brings, so the crystal may be unstable against one.", "The hull is built from a list of measured and predicted phases of these elements, in the same method. Most of those were relaxed by a learned potential and then loosely by DFT, which in a few left the potential's cell as it was.", "In our tests the cohesive energies of 22 transition metals missed by 0.4 eV per atom on average, and a compound carries its elements' errors in proportion.", "The states at the Fermi level are averaged over about 0.1 eV.", "A label such as Y1 counts that element's sites, in the structure's order.", "The formation energy is relative to hcp Y (ferromagnetic in r²SCAN, unlike the real metal; the moments lower that metal by about 40 meV per Y atom), hcp Ru and fcc Ag.", "Our list of phases has no other structure of this formula, so none was compared."], "values": {"formation_energy_eV_per_atom": -0.274, "energy_above_hull_meV_per_atom": 30, "cohesive_energy_eV_per_atom": 4.55, "band_gap_eV": 0.0, "states_at_fermi_level_per_eV_per_atom": 1.26, "unenhanced_sommerfeld_coefficient_mJ_per_K2_per_mol_of_atoms": 2.96, "density_g_per_cm3": 6.09, "volume_Å3_per_atom": 25.64, "magnetic_order": "none", "dimensions_of_bonding": 3, "is_polar": false, "nearest_neighbours_Å": {"Y–Ru": 2.75, "Ag–Ag": 3.08, "Y–Ag": 3.25}, "neighbours": {"Y1": "3 Ru at 2.83 Å, 3 Ag at 3.41 Å and 6 Y (3 at 3.43 and 3 at 3.60 Å)", "Y2": "2 Ag at 3.25 Å, 10 Y (2 at 3.43, 4 at 3.57 and 4 at 3.61 Å) and 2 Ru at 3.43 Å", "Y3": "2 Ru at 2.75 Å (152° apart), 2 Ag at 3.47 Å and 10 Y (4 at 3.57, 2 at 3.60 and 4 at 3.61 Å)", "Ru": "9 Y (3 at 2.75, 3 at 2.83 and 3 at 3.43 Å)", "Ag": "3 Ag at 3.08 Å and 9 Y (3 at 3.25, 3 at 3.41 and 3 at 3.47 Å) [icosahedron]"}, "lowest_mixture_of_other_formulas": [{"formula": "Y3Ru", "space_group": "Pnma", "share_of_atoms": 0.667, "formation_energy_eV_per_atom": -0.293, "structure_is_from": "the Materials Project"}, {"formula": "YAg", "space_group": "Pm-3m", "share_of_atoms": 0.333, "formation_energy_eV_per_atom": -0.323, "structure_is_from": "the Materials Project"}], "energy_above_that_mixture_meV_per_atom": 30}, "structure": {"cell": {"a": 13.502}, "sites": [["Y", "16e", 0.0989, 0.0989, 0.0989], ["Y", "24f", 0.3111, 0, 0], ["Y", "24g", 0.5611, 0.25, 0.25], ["Ru", "16e", 0.8899, 0.8899, 0.8899], ["Ag", "16e", 0.3305, 0.3305, 0.3305]], "relaxed_in": "r²SCAN", "before_relaxation": {"source": "a calculated one from the Alexandria database", "space_group": "F-43m", "cell": {"a": 13.544}, "sites": [["Y", "16e", 0.0991, 0.0991, 0.0991], ["Y", "24f", 0.3111, 0, 0], ["Y", "24g", 0.5609, 0.25, 0.25], ["Ru", "16e", 0.8903, 0.8903, 0.8903], ["Ag", "16e", 0.3316, 0.3316, 0.3316]]}}, "notes_on_the_results": {"notes": ["No lower state came from starting with parallel or opposed spins. The first, coarse run had moments, which died in the relaxation."]}, "run_times": {"relaxation_and_ground_state": ["The learned potential PET-MAD, first guess at the structure, which DFT may not use (24 atoms): 9 s on 4 vCPUs (AMD EPYC).", "r²SCAN single point, 2 runs (24 atoms): 32 s (4×4×4 k-mesh, light settings) and 57 s (16 k-points, spin-polarised) on 4 vCPUs (Intel Xeon).", "r²SCAN single point, 20 runs: from 16 s to 2.0 min (both of those: 24 atoms, 4×4×4 k-mesh, spin-polarised, light settings) on 16 vCPUs, summing to 16 min.", "r²SCAN relaxation, 2 runs (24 atoms, 4×4×4 k-mesh, spin-polarised, 4 steps): 31 to 57 s each on 16 vCPUs.", "r²SCAN single point with band energies (24 atoms, 4×4×4 k-mesh, bands at 32 k-points): 22 s on 16 vCPUs (Intel Xeon).", "Together these used 4.9 vCPU-hours."]}}